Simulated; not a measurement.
{"formula": "CoAuF6", "space_group": "P-1", "property": "lattice thermal conductivity", "of": {"temperature_K": 600}, "method": {"name": "the phonons' Boltzmann equation with three-phonon, four-phonon and isotope scattering but none by spins, and wave-like tunnelling between branches, on forces from r²SCAN+U+rVV10", "program": "The DFT code, phono3py 4.13 and FourPhonon 1.3, with our own scripts for the force constants", "known_error": "In our tests near 300 K, some in PBEsol, crystals that were too anharmonic for this method or had imaginary modes came out at 0.3 to 4 times the measured value."}, "notes": ["The crystal is taken as perfectly ordered, and any mixing of its elements on one kind of site, as in a solid solution, would usually lower the conductivity, and greatly if their masses differ widely.", "The forces are those of the antiferromagnetic state that was calculated, at 0 K. Heat that the spins carry is left out, and so is their scattering of phonons. That scattering would lower the lattice's part, above all where the spins are disordered. In our test at 300 K, MnF₂, MnO and MnTe, and NiO and Fe₂O₃ with a U, came out at 0.7 to 1.4 times their measured conductivities, but Cr₂O₃ at 3.4 times.", "An element's sites are numbered in the order in which the structure lists them.", "Wavevectors q are in the reciprocal axes of the conventional cell.", "The values leave out spin–orbit coupling.", "The remaining notes are on the crystal's structure and ground state.", "In our tests on five chlorides and bromides, the gap in r²SCAN with a U was up to 1.5 eV too narrow. We have tested no fluoride, whose gap may be several eV too narrow.", "r²SCAN+U+rVV10 can choose the wrong magnetic order, or give one to a crystal that really has none."], "caution": "Some of these results are doubtful; see the notes after them.", "structure": {"cell": {"a": 4.855, "b": 5.247, "c": 5.343, "alpha": 111.47, "beta": 91.17, "gamma": 121.39}, "sites": [["Co", "1a", 0, 0, 0], ["Au", "1f", 0.5, 0, 0.5], ["F", "2i", 0.081, 0.8152, 0.2465], ["F", "2i", 0.2455, 0.8499, 0.7507], ["F", "2i", 0.3731, 0.3923, 0.2036]], "relaxed_in": "r²SCAN+U+rVV10 (U = 2.3 eV on Co)", "starting_structure": "a calculated one from the Alexandria database"}, "values": {"conductivity_W_per_m_K": null}, "ground_state": {"method": "r²SCAN+U+rVV10", "program": "dft", "energy_above_hull_meV_per_atom": 14, "magnetic_order": "antiferromagnetic"}, "notes_on_the_results": {"notes": ["The conductivity isn't settled, since at 600 K the calculated widths of its phonons are on average 10.3% of their frequencies, and we trust this perturbation theory only up to 8%. Without four-phonon scattering, whose calculated rates are unsure once they are so high, the mean width would be 6.3%. The fitted force constants give no imaginary phonon.", "Much of the heat would pass by tunnelling between modes, which this method overestimates in a crystal of weakly bound layers, chains or molecules. The solution itself came to 1.58 W/(m K), as a mean over directions. That and the figures below may be far off, and count as no values. In our tests, crystals that were too anharmonic mostly came out at 0.4 to 0.9 times their measured conductivities, but CuI at 4 times. The force constants were fitted to the forces in 86 randomly displaced supercells, with Born charges found by perturbation theory with PBEsol+U, on the crystal as relaxed in that, with a U of 3.32 eV on Co.", "By direction, the solution came to 1.90 W/(m K) along a, 1.13 along b and 2.07 along c, and its principal values are 0.77, 1.87 and 2.12. The lowest lies 5° from the normal to a and c. The lowest isn't settled, since much of it is tunnelling between modes, which this method overestimates across weakly bound layers or chains.", "The heat capacity is 3.01 MJ/(m³ K). In displacements as large as classical thermal motion's, the cubic forces are 26% of the harmonic ones. The strongest bonds set that figure, which says little of a loosely held atom. Over all the modes, most of which carry little heat, the phonons' widths are on average 10.3% of their frequencies, and would be 6.3% without four-phonon scattering. Four-phonon collisions make 32% of the scattering of those that carry the heat.", "Half of the heat is carried by phonons below 43 cm⁻¹, and nine tenths below 197, in a spectrum that reaches 726 and whose widest gap runs from 376 to 520. Half is carried by free paths of over 5.1 nm, in modes that hold 1.5% of the heat capacity. Half is carried by phonons that are faster than 2.3 km/s, and half by those that live longer than 2.0 ps. These medians follow whichever modes still carry the heat, so more scattering can raise them.", "By frequency, in steps of 50 cm⁻¹ from zero, the shares of the heat are 58, 25, 5, 3, 2, 3 and 3%, with 2% above 350. By branch, counted from the lowest at each wavevector, the first 6 carry 27, 30, 23, 3, 2 and 1%, and the other 18 together 14%.", "These are the 8 modes with the largest shares of the heat on this mesh of 1,331 wavevectors, each with its number of equivalent wavevectors, its frequency, speed and lifetime, and their joint share: branch 3 at q = (0, 1/11, −1/11), ×2, 22 cm⁻¹, 3.9 km/s, 12 ps, 1.7%; branch 3 at q = (1/11, −1/11, 0), ×2, 22 cm⁻¹, 3.6 km/s, 13 ps, 1.6%; branch 3 at q = (0, 0, 1/11), ×2, 22 cm⁻¹, 3.9 km/s, 10 ps, 1.4%; branch 3 at q = (1/11, 0, 0), ×2, 25 cm⁻¹, 3.6 km/s, 10 ps, 1.3%; branch 2 at q = (0, 1/11, 0), ×2, 9 cm⁻¹, 2.1 km/s, 30 ps, 1.2%; branch 2 at q = (0, 1/11, −1/11), ×2, 16 cm⁻¹, 3.2 km/s, 12 ps, 1.2%; branch 1 at q = (1/11, −1/11, 0), ×2, 14 cm⁻¹, 3.1 km/s, 11 ps, 1.0%; branch 2 at q = (0, 0, 1/11), ×2, 15 cm⁻¹, 3.1 km/s, 12 ps, 1.0%. The modes nearest Γ also stand for the longer waves that the mesh misses, so their shares, and those of the lowest frequencies, depend on the mesh. The four-phonon rates are sampled at random, so the lifetime and share of a mode that is scattered mostly that way can be far off.", "It would be 43% higher without four-phonon scattering, the same with one isotope of each element, and 1% lower by relaxation times, which treat every collision as resisting the flow. Tunnelling between modes gives 27% of it, or 0.42 W/(m K), which is left out of the shares of the heat above. Our own correction for the longest sound waves, which phono3py's mesh samples poorly, gives 7% of the conductivity. In grains of 100 nm, whose walls scatter every phonon, it is 1.46 W/(m K), or 92% as much. That includes 0.43 W/(m K) of tunnelling, which was calculated again with the walls' scattering added to the modes' widths. Of the heat in those grains, tunnelling aside, half is carried below 47 cm⁻¹ and nine tenths below 217, and the lowest three branches carry 77%. Tunnelling isn't calculated again for the mean values without four-phonon scattering and with one isotope of each element, but is held at 0.42 W/(m K).", "By the fitted force constants, the lowest optical mode at Γ is 94 cm⁻¹, with 100% of its kinetic energy on F (44% on F1 and 35% on F2); and the lowest mode of the waves that double the cell, at q = (0, 1/2, 0), is 26 cm⁻¹, with 57% of its kinetic energy on Au, 27% on F (11% on F2 and 10% on F1) and 16% on Co. Under 40 cm⁻¹ the fit can be off by tens of cm⁻¹, and can hide a weak instability. A mode can be low because its atoms are heavy, so these shares needn't show which atom is held most loosely.", "At 600 K its phonons are strongly damped. Heat then also shifts their frequencies, which is left out, and can change the value by a third or more.", "A separate calculation of its harmonic spectrum, by frozen waves, found no imaginary mode at its own wavevectors."]}, "run_times": {"this_property": ["Drawing of randomly displaced supercells: 2 s on 4 vCPUs (AMD EPYC).", "r²SCAN+U+rVV10 single point, 90 runs (spin-polarised): from 21 s (48 atoms, 12 k-points) to 66 s (80 atoms, 12 k-points) on 16 vCPUs (AMD EPYC), summing to 58 min.", "PBEsol+U single point, 4 runs (16 atoms, spin-polarised): from 7 s (24 k-points, light settings) to 21 s (60 k-points) on 4 vCPUs (AMD EPYC), summing to 51 s.", "PBEsol+U search for the lowest filling of the orbitals, 2 runs (16 atoms, spin-polarised, light settings): 6 s (12 k-points) and 8 s (18 k-points) on 4 vCPUs (AMD EPYC).", "PBEsol+U relaxation, 3 runs (16 atoms, spin-polarised): from 10 s (50 k-points, 2 steps) to 23 s (60 k-points, 11 steps) on 16 vCPUs (AMD EPYC), summing to 49 s.", "PBEsol+U single point with band energies, 2 runs (16 atoms, 168 k-points, spin-polarised): 11 s (bands at 52 k-points) and 24 s (bands at 145 k-points) on 16 vCPUs (AMD EPYC).", "PBEsol+U DFPT permittivity and Born charges with their ground state (16 atoms, 108 k-points, further k-points of its own for the field's response, spin-polarised): 61 s on 16 vCPUs (AMD EPYC).", "phono3py and FourPhonon, phonon Boltzmann transport with three-phonon scattering and randomly sampled four-phonon processes, after a fit of force constants to given forces (8 atoms, 1,331 three-phonon q-points): 10 min on 16 vCPUs (AMD EPYC).", "Together these used 19 vCPU-hours."]}}